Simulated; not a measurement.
{"formula": "Sr2Y2Cu2O7", "space_group": "Ima2", "property": "magnetic ordering temperature, exchange couplings and magnons", "method": {"name": "r²SCAN linear response, with a classical Monte Carlo", "program": "The DFT code and UppASD 6.0.2"}, "notes": ["These values belong to the calculated collinear order, which may well not be the real one, and another order would have others.", "The spins are turned slightly, with all the electrons free to relax, and the energy is mapped on E = −Σ J e·e over pairs of unit vectors, so a positive J favours parallel spins.", "The response leaves out the U with which the crystal was relaxed.", "The Curie–Weiss temperature is much rougher than an ordering temperature, and can have the wrong sign where couplings compete.", "A coupling's neighbours are the number of such pairs that an atom of its first site has, on average.", "With the same couplings, quantum spins S would have mean-field and Curie–Weiss temperatures (S + 1)/S times as large as these classical ones.", "The remaining notes are on the crystal's structure and ground state.", "In our tests on ten oxides and oxychlorides of divalent Cu, the gap in r²SCAN with a U missed measured ones by 0.4 eV on average, and was from 1.0 too narrow to 0.4 too wide.", "r²SCAN+U can choose the wrong magnetic order, or give one to a crystal that really has none."], "caution": "Some of these results are doubtful; see the notes after them.", "structure": {"cell": {"a": 24.446, "b": 5.384, "c": 5.361}, "sites": [["Sr", "8c", 0.1406, 0.0076, 0], ["Y", "4a", 0, 0, 0.0065], ["Y", "4b", 0.25, 0.5376, 0.958], ["Cu", "8c", 0.0691, 0.4999, 0.0059], ["O", "4b", 0.25, 0.5595, 0.5412], ["O", "8c", 0.0582, 0.2503, 0.2566], ["O", "8c", 0.0604, 0.7508, 0.2553], ["O", "8c", 0.1643, 0.0241, 0.5191]], "relaxed_in": "r²SCAN+U (U = 3 eV on Cu)", "starting_structure": "a calculated one from the Alexandria database"}, "values": {"neel_temperature_K": 229, "mean_field_temperature_K": 395, "curie_weiss_temperature_K": -339, "model_keeps_the_order": true, "magnon_bandwidth_meV": 424, "fastest_magnon_speed_km_per_s": 130, "mean_spins_with_what_they_induce_μB": {"Cu": 0.65}, "chief_couplings": [{"pair": "Cu–Cu", "distance_Å": 3.38, "neighbours": 1, "spins": "opposed", "J_meV": -2.7}, {"pair": "Cu–Cu", "distance_Å": 3.8, "neighbours": 4, "spins": "opposed", "J_meV": -20.4}, {"pair": "Cu–Cu", "distance_Å": 5.09, "neighbours": 4, "spins": "parallel", "J_meV": 0.5}, {"pair": "Cu–Cu", "distance_Å": 5.36, "neighbours": 2, "spins": "parallel", "J_meV": 5.0}, {"pair": "Cu–Cu", "distance_Å": 5.38, "neighbours": 2, "spins": "parallel", "J_meV": 5.3}, {"pair": "Cu–Cu", "distance_Å": 7.6, "neighbours": 4, "spins": "parallel", "J_meV": -4.7}, {"pair": "Cu–Cu", "distance_Å": 10.72, "neighbours": 2, "spins": "parallel", "J_meV": 1.6}]}, "ground_state": {"method": "r²SCAN+U", "program": "dft", "energy_above_hull_meV_per_atom": 75, "magnetic_order": "antiferromagnetic"}, "notes_on_the_results": {"notes": ["In this calculation it is an insulator.", "All of one atom's couplings add up to: Cu +102 meV. In such a sum each counts as positive where it favours this order. The model fades them out between 7 and 14 Å, and each sum is of the faded ones, though the chief couplings are given whole. In the model, parallel spins lie 95 meV per spin above this order, with the structure held.", "This order isn't quite stable in the model, but cooling it in UppASD finds nothing that is lower by a thousandth of its energy.", "In one direction its order has next to no stiffness, since its layers or chains are hardly coupled or since couplings cancel, and a lone layer or chain of such spins never quite orders. So the Monte Carlo's figure is only an estimate: the temperature at which the order spreads across the finite sample that was simulated, or across one of its layers. Whether and where the real crystal orders would depend on its anisotropy and on quantum fluctuations, which are left out.", "The magnons are from linear spin-wave theory without anisotropy. The long waves' speed in the slowest direction couldn't be settled.", "The response is on a k-mesh of 72 points, with a smearing of 0.05 eV.", "On Cu, r²SCAN's magnons are probably too high, as Sr₂CuO₂Cl₂'s are by nearly half."]}, "run_times": {"this_property": ["r²SCAN single point (26 atoms, 48 k-points, spin-polarised, light settings): 22 s on 16 vCPUs (AMD EPYC).", "r²SCAN single point with exchange couplings (26 atoms, 72 k-points, spin-polarised): 3.1 min on 16 vCPUs (Intel Xeon).", "UppASD, classical Heisenberg Monte Carlo temperature scan with the model's ground state and spin waves (4 spins and 248 couplings per cell, supercells of some thousands of spins): 5.0 min on 2 vCPUs (AMD EPYC).", "Together these used 65 vCPU-minutes."]}}